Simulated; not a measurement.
{"formula": "GaS2BrO8", "space_group": "C2/m", "property": "effective masses", "method": {"name": "r²SCAN without spin–orbit coupling or phonons, as the bare bands' conductivity masses, averaged over each edge's carriers at 300 K", "program": "The DFT code and BoltzTraP2 26.3.1", "known_error": "We have no test on bands as narrow as its holes', whose masses depend strongly on the functional, and whose real carriers often hop as small polarons, while in our tests the electrons' masses of 12 semiconductors were 8% off HSE06's."}, "notes": ["A carrier's mass is the harmonic mean over directions.", "The distance to the next band is the least at one k-point, among the states within 0.1 eV of the edge.", "Coordinates of k are in the reciprocal axes of the conventional cell.", "The remaining notes are on the crystal's structure and ground state.", "The gap in r²SCAN is typically 20 to 30% too narrow, by our tests."], "values": {"electron_mass_mₑ": 1.0, "electron_masses_by_direction_mₑ": {"along [101]": 0.46, "along b": 1.5, "at 3° from [10−1]": 39}, "electron_density_of_states_mass_mₑ": 2.6, "effective_density_of_conduction_states_at_300_K_per_cm3": 1.1e+20, "conduction_bottom_at": "zone-boundary point k = (1, 0, −0.5)", "distance_to_the_next_conduction_band_eV": 2.13, "hole_mass_mₑ": 3.4, "hole_masses_by_direction_mₑ": {"at 4° from [101]": 1.7, "along b": 3.8, "at 7° from [10−1]": 43}, "hole_density_of_states_mass_mₑ": 6.1, "effective_density_of_valence_states_at_300_K_per_cm3": 3.8e+20, "valence_top_at": "zone-boundary point k = (1, 0, −0.5)", "distance_to_the_next_valence_band_eV": 0.36}, "structure": {"cell": {"a": 8.694, "b": 5.078, "c": 8.291, "beta": 103.82}, "sites": [["Ga", "2a", 0, 0, 0], ["S", "4i", 0.3046, 0, 0.8045], ["Br", "2c", 0, 0, 0.5], ["O", "4i", 0.1864, 0, 0.9036], ["O", "4i", 0.2354, 0, 0.6224], ["O", "8j", 0.0944, 0.264, 0.1606]], "relaxed_in": "r²SCAN", "starting_structure": "a calculated one from the Alexandria database"}, "ground_state": {"method": "r²SCAN", "program": "dft", "energy_above_hull_meV_per_atom": 56, "magnetic_order": "none"}, "run_times": {"this_property": ["r²SCAN single point with band energies (12 atoms, 63 k-points, bands at 85 k-points): 29 s on 4 vCPUs (Intel Xeon).", "r²SCAN single point with band energies, 4 runs (12 atoms, 63 k-points): from 11 s (bands at 262 k-points) to 25 s (bands at 320 k-points) on 16 vCPUs (Intel Xeon), summing to 70 s.", "BoltzTraP2, band interpolation and Boltzmann transport (12 atoms, 3 bands, 605 irreducible k-points): 10 s on 4 vCPUs (AMD EPYC).", "Together these used 21 vCPU-minutes."]}}